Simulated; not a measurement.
{"formula": "C6H13NO3", "space_group": "P-1", "property": "band gap under pressure", "method": {"name": "r²SCAN+rVV10, from cells of slightly less and more volume with the shape and atoms relaxed, at 0 K", "program": "dft", "known_error": "In our tests of r²SCAN on nine mostly stiff crystals without moments, the gap's dE/d ln V was on average 1.0 eV from the measured one and its dE/dP 7 meV per GPa, though a soft crystal's error per GPa can be many times that."}, "notes": ["The remaining notes are on the crystal's structure and ground state.", "In a crystal of molecules, the gap in r²SCAN+rVV10 was typically 35 to 45% narrower than by G₀W₀ in our tests."], "caution": "Some of these results are doubtful; see the notes after them.", "structure": {"cell": {"a": 5.772, "b": 7.042, "c": 9.478, "alpha": 83.72, "beta": 73.62, "gamma": 78.96}, "sites": [["C", "2i", -0.0091, 0.2616, 0.4235], ["C", "2i", 0.1705, 0.3937, 0.3412], ["C", "2i", 0.2064, 0.1847, 1.0043], ["C", "2i", 0.2638, 0.0363, 0.7852], ["C", "2i", 0.3605, 0.3353, 0.9255], ["C", "2i", 0.4257, 0.1773, 0.697], ["H", "2i", 0.0116, 0.2369, 1.0114], ["H", "2i", 0.0115, 0.7542, 0.4603], ["H", "2i", 0.0539, 0.1177, 0.3799], ["H", "2i", 0.1941, 0.6861, 0.5869], ["H", "2i", 0.0718, 0.0918, 0.7855], ["H", "2i", 0.1719, 0.4232, 0.7631], ["H", "2i", 0.2293, 0.1528, 0.1151], ["H", "2i", 0.2919, 0.4729, 0.9777], ["H", "2i", 0.3228, 0.8954, 0.7372], ["H", "2i", 0.383, 0.877, 0.3048], ["H", "2i", 0.4094, 0.2051, 0.5842], ["H", "2i", 0.4687, 0.4653, 0.7131], ["H", "2i", 0.4487, 0.7124, 0.0738], ["O", "2i", 0.1111, 0.5215, 0.2476], ["O", "2i", 0.2827, 0.0073, 0.9326], ["O", "2i", 0.3747, 0.3664, 0.3709], ["N", "2i", 0.3526, 0.3646, 0.7692]], "relaxed_in": "r²SCAN+rVV10", "starting_structure": "a measured one from the Crystallography Open Database"}, "values": {"gap_slope_with_pressure_meV_per_GPa": null, "gap_slope_with_log_volume_eV": null, "least_direct_gap_slope_with_log_volume_eV": null, "hydrostatic_bulk_modulus_GPa": null}, "ground_state": {"method": "r²SCAN+rVV10", "program": "dft", "energy_above_hull_meV_per_atom": 134, "band_gap_eV": 5.21, "magnetic_order": "none"}, "notes_on_the_results": {"notes": ["Under pressure the structure rearranges, with atoms moving by up to 0.12 Å, so the numbers that follow may be far off, and don't count as results. With 2% less and more volume (steps of 0.02 in ln V), and the shape and atoms relaxed, the pressure changes by +0.24 and −0.17 GPa, which is a bulk modulus of 10.1 GPa. Each 1% of volume changes a by 0.10%, b by 0.74% and c by 0.08%, and the angles too. The r²SCAN+rVV10 gap changes by −43 meV when squeezed and by +51 meV when stretched. Those make no single slope. The squeezed side alone gives a dE/d ln V of 2.15 eV and the stretched side 2.55, and neither counts as a result. The least direct gap changes by −34 meV when squeezed and by +52 meV when stretched. Those make no single slope. The squeezed side alone gives a dE/d ln V of 1.71 eV and the stretched side 2.59, and neither counts as a result.", "The remaining notes are on the crystal's structure and ground state.", "Its volume ends 8% smaller than in the measured structure from which it began. The calculation leaves out thermal and zero-point expansion.", "Another structure of this formula, in space group Pna2_1, made of separate C₆H₁₁O₂N and H₂O groups, lies 53 meV per atom below the crystal."]}, "run_times": {"this_property": ["r²SCAN+rVV10 relaxation in a fixed cell, 11 runs (46 atoms, 112 k-points): from 22 s (1 step) to 1.8 min (11 steps) on 16 vCPUs, summing to 9.4 min.", "r²SCAN+rVV10 single point with band energies, 3 runs (46 atoms, 32 k-points, bands at 77 k-points): 14 to 30 s each on 16 vCPUs (Intel Xeon), summing to 62 s.", "Together these used 2.8 vCPU-hours."]}}